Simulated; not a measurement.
{"property": "capture of carriers at a defect's level", "host": "α-Al₂O₃", "formula": "Al2O3", "space_group": "R-3c", "defect": "F on a site of O next to Zr on a site of Al", "symbol": "F_O–Zr_Al", "level": "(-2/-3)", "method": "Every value is calculated by DFT, and not measured, in our plane-wave PAW DFT code. Each is under its method's name: the screened hybrid HSE06; DD-r²SCAN, which is r²SCAN with a share of 1/ε∞ = 0.322 of unscreened exact exchange; the middle-range hybrid HISS; or plain r²SCAN, whose gap is too narrow. The cell has 190 sites, on r²SCAN's lattice, with one mean-value k-point and smooth cutoffs centred on 510 eV (HSE06 and HISS) and 570 eV (DD-r²SCAN and r²SCAN). Each charge's start came from a search of many sites, shapes and spins in r²SCAN and HSE06, on an earlier build. HSE06 relaxed those starts. To find two states that a downhill path joins, one charge's structure is then given the other charge and relaxed. Each method relaxed both states at those spins, and followed each along the line through the minima, with closed shells kept unpolarised. Lower electronic states were searched for at both minima's structures, and not at the other points. The points take a looser SCF tolerance than the default, which moved a test's energy by under 0.2 meV. Where the carrier leaves its orbital on the defect, the difference of the two curves is extended as a straight line. Levels have Kumagai and Oba's correction (Phys. Rev. B 89, 195205), and count from that method's own band edges. The ions beyond the cell are added, as a second vibration that a point charge displaces, to the relaxation energies, Huang–Rhys factors, light, barriers and cross-sections. Cross-sections follow Alkauskas, Yan and Van de Walle (Phys. Rev. B 90, 075202), on each method's anharmonic curves. All take HSE06's electron–phonon coupling with the bands within 26 meV of the edge, uncorrected for the cell's charge, and a point charge's Sommerfeld factor at HSE06's harmonic mean mass. That analysis is by our own code. There is no spin–orbit coupling, dispersion term, vibrational entropy or narrowing of the gap by vibrations.", "lab_check": {"result": "This kind missed most of the marks that were set before it was compared with measurements. Only its levels passed. The figures are HSE06's, mostly for Si, Ge and GaN, and no gate oxide or silicon nitride was checked.", "levels": "Passed in HSE06 and DD-r²SCAN, and missed in the other two. 55 of 57 were found, and missed by 0.13 eV on average (10% of the gap), and by up to 0.67. DD-r²SCAN's missed by 0.13, HISS's by 0.18 and r²SCAN's by 0.28. Differences within a host missed by 0.14 eV, which is 90% of their mean size, though those over 0.2 eV had the right sign in 93% of pairs. The only three in oxides (Ga₂O₃ and ZnO) were all about 0.4 eV too shallow (34 to 71% of their depth). HSE06's gaps of GaN and AlN are 8% too narrow, and the other hybrids' 5 to 16% too wide. Oxides' gaps may be further off.", "relaxation_energies": "Missed. 20 were too large by 0.17 eV on average (53% of the measured mean), as an offset and not a factor, and the other hybrids' were larger still. In GaN about 0.07 eV of that comes from how the measured ones are defined. Changes within a host were good to 28%, and those over 0.1 eV had the right sign in 96% of pairs. Ten phonon energies were 37% too low, largely as they leave out the ions beyond the cell.", "light": "Missed. All 16 energies were too low, by 0.45 eV on average (17%; DD-r²SCAN's missed by 12% and HISS's by 11%) and by up to 1.3 in ZnO, though changes over 0.2 eV within a host all had the right sign. Ten widths in GaN were within 11% on average, but their order was unreliable.", "cross_sections": "Missed badly. 30 of 44 got a value. The 16 that release under three times their relaxation energy were off by a median factor of 10, and by up to 10⁵. The other 14 were off by a median factor of about 6,000, and by up to 10¹⁰ or more, nearly all too low, as were all 7 at attractive centres.", "barriers": "Missed. The cross-sections' own had a value for only 11, which missed by 0.02 eV on average, or as much as their size. Of the 16 classical barriers on the curves, 8 were under 0.1 eV, and the rest were 0.12 to 2.3 eV. So a high barrier or a small cross-section here doesn't show that the real capture is slow."}, "known_error": "A random sample, of 69 levels of 25 defects, was repeated in HSE06 in a cell about twice as large, at one k-point. In gaps over 2 eV the levels moved by 0.3% of the gap on average, the relaxation energies by 1.5% of their mean and the barriers by 5% of theirs. In narrower gaps those were 1.3%, 7% and 27%, the last mostly in a few cases. Cross-sections typically moved under twofold, but at worst by over 10⁵ (in Ge). By the later, fuller set of those repeats, about one in nine distances between the minima, and one in seven Huang–Rhys factors, moved by 10% or more. Searching 26 crossings in all coordinates changed their barriers by about 20% of their mean, and lowered 5 by over 0.1 eV. In a small cell, VASP's HSE06 repeated 172 sums of the two relaxation energies to 0.3% of their mean in the wider gaps, and to 0.5% in the narrower. In one more it ended in another electronic state, and was 55% higher. A barrier that rests on an extended curve is rough. Searching 61 defects again, with three times the random moves, found a lower state at 7 of their 183 stable charges (4%).", "definitions": "Q is the mass-weighted distance along the straight line from the higher charge's minimum (x = 0) to the lower's (x = 1). A charge's relaxation energy is its energy at the other's structure above its own minimum. Its phonon energy is from the cell's curvature along Q about that minimum, and its Huang–Rhys factor counts the phonons in its relaxation. A barrier on the curves is the least classical energy at which the two states meet, with the carrier at its band's edge. Tunnelling or a crossing off the line can make a real activation energy far lower, and a repulsive centre's field adds to it. Marcus's is (released − λ)²/4λ, for the mean relaxation energy λ, where the two are within twofold. A capture is inverted if it releases more than the final charge's relaxation energy. Light's energies are vertical ones, between the level and that band's edge. They're given where they lie in the gap and both charges keep the carrier on the defect, and don't show that it glows. A width is at half height, for a Gaussian. It takes one vibration along the line for all those in the cell, and so is narrower than they would give wherever soft and stiff ones both take part. A cross-section is for direct capture by many phonons alone, into one final structure, and is the coefficient over √(3kT/m), with the density-of-states mass. It leaves out capture through excited or hydrogen-like states, other vibrations, Auger capture and light, so a real one can be far larger. The carrier is taken to be in its band, though many oxides trap holes by themselves. A host's atom between the sites, with an empty site beside it, has sometimes just swung aside by about 1 Å, with its bonds whole. A small v is a vacancy.", "notes_with_values_in_HSE06_unless_they_name_another_method": ["Some of these results are doubtful; see the notes after them."], "band_gap_eV": {"HSE06": 8.11, "DD-r²SCAN": 10.15, "HISS": 9.45, "r²SCAN": 7.15}, "level_above_valence_band_eV": {"HSE06": 8.16, "DD-r²SCAN": 9.26, "HISS": 8.89, "r²SCAN": 7.38}, "distance_between_the_minima_u½Å": {"HSE06": 1.33, "DD-r²SCAN": 1.39, "HISS": 1.37, "r²SCAN": 1.36}, "longest_move_of_an_atom_Å": {"HSE06": 0.09, "DD-r²SCAN": 0.1, "HISS": 0.09, "r²SCAN": 0.1}, "part_of_each_relaxation_energy_from_ions_beyond_the_cell_eV": 0.39, "states": [{"charge": -2, "net_spin_μB": 0, "structure_in_HSE06": "One Zr lies 0.40 Å from a 6-fold site of Al, with 5 O at 2.09 to 2.46 Å, 1 F at 2.20 Å and 1 Al at 2.60 Å. One F lies between the sites, with 2 Al at 1.81 to 1.93 Å, 5 O at 2.16 to 2.36 Å and 1 Zr at 2.20 Å. A 4-fold site of O is empty, 1.45 Å from the Zr and 1.66 Å from the F. Those two atoms are 2.20 Å apart.", "relaxation_energy_eV": {"HSE06": 1.05, "DD-r²SCAN": 1.11, "HISS": 1.1, "r²SCAN": 1.06}, "phonon_energy_meV": {"HSE06": 56, "DD-r²SCAN": 56, "HISS": 57, "r²SCAN": 55}, "Huang_Rhys_factor": {"HSE06": 15.0, "DD-r²SCAN": 16.0, "HISS": 16.0, "r²SCAN": 16.0}}, {"charge": -3, "net_spin_μB": 1, "structure_in_HSE06": "One Zr lies 0.46 Å from a 6-fold site of Al, with 5 O at 2.19 to 2.52 Å, 1 F at 2.23 Å and 2 Al at 2.57 to 2.75 Å. One F lies between the sites, with 2 Al at 1.82 to 1.87 Å, 5 O at 2.19 to 2.30 Å and 1 Zr at 2.23 Å. A 4-fold site of O is empty, 1.40 Å from the Zr and 1.75 Å from the F. Those two atoms are 2.23 Å apart.", "relaxation_energy_eV": {"HSE06": 1.03, "DD-r²SCAN": 1.08, "HISS": 1.08, "r²SCAN": 1.0}, "phonon_energy_meV": {"HSE06": 55, "DD-r²SCAN": 54, "HISS": 55, "r²SCAN": 53}, "Huang_Rhys_factor": {"HSE06": 15.0, "DD-r²SCAN": 16.0, "HISS": 16.0, "r²SCAN": 15.0}}], "electron_capture": {"reaction": "F_O–Zr_Al(-2) + e⁻ → F_O–Zr_Al(-3)", "centre": "repulsive", "energy_released_eV": {"HSE06": -0.04, "DD-r²SCAN": 0.89, "HISS": 0.55, "r²SCAN": -0.23}, "barrier_on_the_curves_eV": {"DD-r²SCAN": 0.01, "HISS": 0.06}, "Marcus's_barrier_eV": {"HSE06": 0.28, "DD-r²SCAN": 0.01, "HISS": 0.07, "r²SCAN": 0.39}, "absorbed_light_that_frees_the_carrier_eV": {"HSE06": 1.01, "DD-r²SCAN": 1.99, "HISS": 1.65, "r²SCAN": 0.82}, "doubts_on_the_cross_section": "With the coupling at F_O–Zr_Al(-2) instead, HSE06 gives 8e-22 cm².", "direct_multiphonon_cross_section_at_300_K_cm²": {"HSE06": 2.7e-23, "DD-r²SCAN": 6.1e-19, "HISS": 1.1e-19, "r²SCAN": "under 1e-24"}, "its_range_among_the_hybrids_in_decades": 4.4, "in_HSE06": {"coupling_eV_per_u½Å": 0.041, "coupling_taken_at": "F_O–Zr_Al(-3)", "Sommerfeld_factor_at_300_K": 0.00023, "coefficient_at_300_K_cm³_per_s": 5.1e-16, "cross_section_cm²": {"150 K": "under 1e-24", "450 K": 8.4e-22}, "its_activation_energy_near_300_K_eV": 0.24}}, "hole_capture": {"reaction": "F_O–Zr_Al(-3) + h⁺ → F_O–Zr_Al(-2)", "centre": "attractive", "energy_released_eV": {"HSE06": 8.16, "DD-r²SCAN": 9.26, "HISS": 8.89, "r²SCAN": 7.38}, "barrier_on_the_curves_eV": {"HSE06": "over 2.5", "DD-r²SCAN": "over 2.5", "HISS": "over 2.5", "r²SCAN": "over 2.5"}, "Marcus's_barrier_eV": {"HSE06": "over 2.5", "DD-r²SCAN": "over 2.5", "HISS": "over 2.5", "r²SCAN": "over 2.5"}, "emitted_light_eV": {"HSE06": 7.1, "DD-r²SCAN": 8.15, "HISS": 7.79, "r²SCAN": 6.33}, "its_width_at_0_K_eV": {"HSE06": 0.66, "DD-r²SCAN": 0.68, "HISS": 0.68, "r²SCAN": 0.66}, "doubts_on_the_cross_section": "In HSE06 the capture releases over three times its relaxation energy, where one vibration gives far too little, and other routes usually take over. An attractive centre often captures much faster through its hydrogen-like states.", "direct_multiphonon_cross_section_at_300_K_cm²": {"HSE06": "under 1e-24", "DD-r²SCAN": "under 1e-24", "HISS": "under 1e-24", "r²SCAN": "under 1e-24"}, "in_HSE06": {"coupling_eV_per_u½Å": 0.0048, "coupling_taken_at": "F_O–Zr_Al(-2)", "Sommerfeld_factor_at_300_K": 46.0}}, "agreement_between_methods": {"the_level_lies": {"outside the gap": "HSE06 and r²SCAN", "in the gap's upper half": "DD-r²SCAN and HISS"}, "the_lower_barrier_on_the_curves_is": {"the electron's": "HSE06, DD-r²SCAN, HISS and r²SCAN"}, "the_electron's_capture_is": {"not inverted": "HSE06, DD-r²SCAN, HISS and r²SCAN"}, "the_hole's_capture_is": {"inverted": "HSE06, DD-r²SCAN, HISS and r²SCAN"}, "range_of_λ_among_the_hybrids_as_percent_of_its_mean": 5}, "atoms_in_HSE06": {"orbital_that_takes_the_carrier": "By Löwdin's projections at x = 0.5 and one k-point, which can make like atoms differ, it has 84% on Zr1 (mostly d), and 0% on the half of the atoms that is furthest from the defect.", "bonds_and_near_distances_that_change_most_Å_from_-2_to_-3": ["O1–Zr1 2.094 → 2.186", "Al4–O10 1.986 → 2.057", "O3–Zr1 2.180 → 2.251", "O11–Al1 2.091 → 2.158", "Al3–F1 1.933 → 1.869", "O9–Zr1 2.459 → 2.521"], "columns": "atom | place at x = 0, in Å from the defect's middle | move to x = 1, in Å | moments at x = 0 and 1, in μB", "nearest_atoms": ["Zr1 | 0.20 1.09 -0.11 | 0.01 -0.06 0.04 | 0.00 0.68", "F1 | 0.29 -1.08 -0.44 | 0.05 -0.07 -0.03 | 0.00 0.02", "Al1 | 0.42 -1.30 1.36 | 0.02 -0.02 -0.02 | 0.00 0.00", "Al2 | -1.82 -0.02 1.77 | 0.03 -0.03 -0.05 | 0.00 0.01", "Al3 | 0.41 -1.35 -2.35 | -0.01 0.01 0.02 | 0.00 0.01", "Al4 | -2.05 -0.01 -0.82 | 0.02 0.04 -0.01 | 0.00 0.02", "O1 | -0.40 2.96 0.59 | 0.00 0.06 0.00 | 0.00 0.04", "O2 | 1.34 0.21 -1.82 | 0.02 -0.02 -0.05 | 0.00 0.02", "O3 | -1.14 1.35 -1.81 | -0.01 0.05 -0.01 | 0.00 0.03", "O4 | 2.25 1.19 0.63 | 0.07 0.02 0.01 | 0.00 0.03", "O5 | -1.40 -1.53 -1.75 | -0.01 0.00 0.00 | 0.00 0.00", "O6 | 2.25 -1.31 0.65 | 0.03 -0.01 0.01 | 0.00 0.00", "O7 | -0.36 -2.97 0.61 | -0.01 -0.02 0.00 | 0.00 0.00", "O8 | 1.37 -2.81 -1.64 | 0.01 -0.03 -0.02 | 0.00 0.00", "O9 | 1.15 2.71 -1.70 | 0.01 0.00 0.00 | 0.00 0.00", "O10 | -2.74 -1.31 0.52 | -0.02 -0.02 0.01 | 0.00 0.00", "O11 | 1.26 -0.14 2.87 | 0.04 0.00 0.05 | 0.00 0.00"]}, "curves_in_HSE06": {"columns": "x | Q in u½Å | the cell's energy in eV above its own minimum, of F_O–Zr_Al(-2) | of F_O–Zr_Al(-3). Brackets mark a point that the curve leaves out, as one charge's electrons are changing their state there or before it, and a dash one that wasn't obtained.", "points": ["-1.94 | -2.58 | 2.596 | –", "-1.43 | -1.90 | 1.401 | –", "-0.94 | -1.25 | 0.603 | –", "-0.46 | -0.61 | 0.142 | (1.266)", "0.00 | 0.00 | 0.000 | 0.634", "0.25 | 0.33 | 0.042 | 0.356", "0.50 | 0.66 | 0.166 | 0.158", "0.75 | 0.99 | 0.372 | 0.040", "1.00 | 1.33 | 0.659 | 0.000", "1.47 | 1.95 | 1.410 | 0.139", "1.98 | 2.62 | 2.524 | 0.598", "2.50 | 3.32 | 3.982 | 1.397", "3.05 | 4.05 | 5.855 | 2.596"]}, "host_crystal": {"primitive_cell_Å": ["-4.7596 0.0000 0.0000", "2.3798 -4.1219 0.0000", "-2.3798 1.3740 4.3321"], "supercell_matrix": [[-2, -3, -1], [0, 2, -1], [3, 0, -1]], "nearest_image_Å": 12.7, "means_over_directions_in_r²SCAN": {"optical_permittivity": 3.1, "static_permittivity": 10.1, "mean_longitudinal_optical_phonon_meV": 108}, "masses_of_one_band_and_valley_in_HSE06": {"electron": {"density_of_states": 0.38, "harmonic_mean": 0.38}, "hole": {"density_of_states": 2.1, "harmonic_mean": 0.9}}}, "notes_on_the_results": {"notes_with_values_in_HSE06_unless_they_name_another_method": ["In F_O–Zr_Al(-2), F has left its site.", "This F_O–Zr_Al(-3) lies 0.46 eV above the lowest that was found at that charge, and so is metastable. The level between the two charges' lowest states is at 7.70 eV from the valence band's edge.", "In F_O–Zr_Al(-3), F has left its site.", "In HSE06 and r²SCAN the level lies outside the gap, so one of the two charges would give up its carrier to a band."]}, "run_times": ["HSE06 relaxation and search for lower electronic states in our DFT code, 4 runs (190 atoms): 23 to 60 s each on one H100.", "HSE06 in our DFT code: both charges' relaxations, the points of both curves, and the searches for lower electronic states (190 atoms): 183 s on one H100.", "HSE06 relaxation of the perfect supercell, and band edges in the primitive cell, in our DFT code (190 atoms): 22 s on one H200.", "HSE06 electron–phonon couplings with the band edges in our DFT code (190 atoms): 132 s on one H100.", "DD-r²SCAN in our DFT code: both charges' relaxations, the points of both curves, and the searches for lower electronic states (190 atoms): 330 s on one H100.", "DD-r²SCAN relaxation of the perfect supercell, and band edges in the primitive cell, in our DFT code (190 atoms): 15 s on one H100.", "HISS in our DFT code: both charges' relaxations, the points of both curves, and the searches for lower electronic states (190 atoms): 252 s on one H100.", "HISS relaxation of the perfect supercell, and band edges in the primitive cell, in our DFT code (190 atoms): 28 s on one H200.", "r²SCAN in our DFT code: both charges' relaxations, the points of both curves, and the searches for lower electronic states (190 atoms): 895 s on 32 vCPUs (Intel Xeon 6975P-C).", "r²SCAN relaxation of the perfect supercell, and band edges in the primitive cell, in our DFT code (190 atoms): 20 s on 32 vCPUs (Intel Xeon)."]}